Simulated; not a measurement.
{"formula": "CuCl", "space_group": "F-43m", "property": "the optical frequencies, with the atoms that move in each", "method": {"name": "lattice dynamics at Γ, starting from the crystal as relaxed in r²SCAN+D3", "program": "our DFT code", "run_in": "r²SCAN+D3", "as_run": ["Our DFT code calculated the vibrations at Γ by perturbation theory in r²SCAN+D3, for the relaxed crystal."], "in_general": "The harmonic frequencies at the zone centre of the primitive cell are calculated in the ground state's own method and magnetic order, for a metal or an insulator. They leave out the longitudinal shift, anharmonicity and the rest of the zone, so they can't show that a crystal is stable. Against 15 or more crystals' measurements, r²SCAN's and HSE06's highest frequency was typically 2 or 3% off, more if soft. Our DFT code gives the force constants, or VASP the forces on displaced atoms, from which our own scripts take them. The scripts impose the crystal's symmetry and the acoustic sum rule, and find the modes."}, "notes": ["Our DFT code calculated the vibrations at Γ by perturbation theory in r²SCAN+D3, for the relaxed crystal."], "values": {"lowest_optical_vibration_at_Γ_in_cm⁻¹": 168, "highest_vibration_at_Γ_without_the_longitudinal_shift_in_cm⁻¹": 168}, "structure": {"cell": {"a": 5.321}, "sites": [["Cu", "4a", 0, 0, 0], ["Cl", "4c", 0.25, 0.25, 0.25]], "relaxed_in": "r²SCAN+D3", "starting_structure": "a measured one from the Crystallography Open Database"}, "notes_on_the_results": {"notes": ["Optical vibrations at Γ in cm⁻¹: 168 (×3). Its kinetic energy is 64% Cl and 36% Cu. In a polar crystal these are the transverse frequencies.", "Each element's frequency in cm⁻¹, if one of its atoms moved in every primitive cell, all in step, with the other atoms held, as a root mean square over sites and directions: Cu 100 and Cl 134. That leaves out the forces between an atom and its own copies, the nearest 3.8 Å away, so an atom that moved alone could be far faster. The root mean square of all the frequencies at Γ, with the three acoustic ones as zero, is 118 cm⁻¹."]}, "run_times": {"this_calculation": ["Our DFT code, r²SCAN+D3 DFPT Γ-point phonons with their ground state (2 atoms, 8×8×8 k-mesh): 11 s on 4 vCPUs (Intel Xeon)."]}}